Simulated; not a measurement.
{"formula": "Cs3Sb2Cl9", "space_group": "P-3m1", "property": "relaxed structure and ground state", "method": {"name": "BEEF-vdW", "program": "VASP 6.6.1", "in_general": "The crystal is relaxed with density functional theory in VASP, a plane-wave PAW code, using BEEF-vdW, a nonlocal van der Waals functional that was trained on molecules, solids and surfaces, with spin. DFT starts from a learned potential's guess (PET-MAD or PET-OMat) where that lies near the starting structure, and from the starting structure too where the guess goes far. A few collinear magnetic orders are tried wherever a moment survives, and the relaxation keeps the starting symmetry unless such an order lowers it. All this is at 0 K, for perfectly ordered crystals, without zero-point energy, spin–orbit coupling or a Hubbard U. VASP gives the energies, forces and stresses, and our own optimiser moves the atoms and the cell, with the stress corrected for the finite cutoff."}, "structure": {"cell": {"a": 7.851, "c": 9.6}, "sites": [["Cs", "1a", 0, 0, 0], ["Cs", "2d", "1/3", "2/3", 0.3297], ["Sb", "2d", "1/3", "2/3", 0.8148], ["Cl", "3e", 0.5, 0, 0], ["Cl", "6i", 0.1773, 0.8227, 0.6692]], "relaxed_in": "BEEF-vdW", "starting_structure": "a measured one from the Crystallography Open Database", "before_relaxation": {"space_group": "P321", "cell": {"a": 7.633, "c": 9.345}, "sites": [["Cs", "1a", 0, 0, 0], ["Cs", "2d", "1/3", "2/3", 0.3241], ["Sb", "2d", "1/3", "2/3", 0.8139], ["Cl", "3e", 0.4706, 0, 0], ["Cl", "6g", 0.1517, 0.7947, 0.6781]]}}, "values": {"volume_Å3_per_atom": 36.6, "density_g_per_cm3": 3.11, "formation_energy_eV_per_atom": -1.61, "band_gap_eV": 2.59, "least_direct_gap_eV": 2.64, "magnetic_order": "none"}, "measured": ["Measured at an unlisted temperature, in space group P321: a = 7.633 Å and c = 9.345 Å (Zeitschrift für Kristallographie 134, 142, 1971; COD 8104220). The relaxed volume is 8.7% larger. The relaxed crystal is more symmetric than the measured one: its atoms are displaced by up to 0.22 Å."], "notes_on_the_results": {"notes": ["Relaxed Cs₃Sb₂Cl₉: space group P-3m1, 14 atoms in the primitive cell, 36.60 Å³ per atom, 3.11 g/cm³", "The crystal began in space group P321 with 14 atoms in the primitive cell, and ended within 0.03 Å of this higher symmetry.", "Neighbours: Cs1 has 12 Cl (6 at 3.93 and 6 at 3.99 Å) [CsCl₁₂ cuboctahedron]. Cs2 has 12 Cl (6 at 3.89 and 6 at 3.93 Å) [CsCl₁₂ cuboctahedron]. Sb has 6 Cl (3 at 2.54 and 3 at 2.88 Å). Cl1 has 2 Sb at 2.88 Å (180° apart) and 4 Cs (2 at 3.89 and 2 at 3.93 Å). Cl2 has 1 Sb at 2.54 Å and 4 Cs (1 at 3.89, 2 at 3.93 and 1 at 3.99 Å).", "DFT ends in this structure both from the starting structure and from a learned potential's guess.", "Formation energy: −1.610 eV per atom, from bcc Cs (space group Im-3m), rhombohedral Sb (space group R-3m) and Cl₂ molecules.", "Magnetism: no moments survive from a start with parallel spins.", "Band gap (BEEF-vdW): 2.59 eV, indirect, from Γ to a point near k = (0.02, 0.17, 0.37). At their nearest, the two edges' k-points lie 0.30 Å⁻¹ apart. The least direct gap is 2.64 eV, at Γ. Here k is in the reciprocal axes of the conventional cell."]}, "run_times": {"this_calculation": ["VASP, BEEF-vdW single point, 2 runs (14 atoms, 18 k-points, spin-polarised, light settings): 75 s to 1.9 min each on 16 vCPUs.", "The learned potential PET-OMat, finite-difference Hessian to precondition DFT's relaxation, 3 runs (14 atoms): 11 to 18 s each on 4 vCPUs (AMD EPYC), summing to 46 s.", "VASP, BEEF-vdW relaxation, 3 runs (14 atoms): from 8.0 min (4×4×4 k-mesh, 3 steps) to 8.5 min (18 k-points, 5 steps) on 16 vCPUs (AMD EPYC), summing to 25 min.", "VASP, BEEF-vdW single point with band energies (14 atoms, 18 k-points, bands at 98 k-points): 10 min on 16 vCPUs (AMD EPYC).", "Together these used 10 vCPU-hours."]}}